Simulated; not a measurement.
{"formula": "PbZrO3", "space_group": "Pm-3m", "property": "point defect", "of": {"defect": "Zr vacancy"}, "method": {"name": "r²SCAN supercell at one k-point, searched from several starting structures in PBEsol, corrected for its size, and set against HSE06's band edges", "program": "VASP 6.6.1, with our DFT code for the band edges and the permittivity, and pydefect 0.10.1 for the correction", "known_error": "This sort of defect wasn't checked systematically, but donors' levels deeper than 0.1 eV were 0.4 eV from measured ones on average, and anion vacancies' 0.6 eV; formation energies were 0.5 eV off for Schottky and Frenkel pairs, nearly all in halides, and a like calculation of neutral oxygen vacancies was 0.8 eV off."}, "notes": ["The band edges are HSE06's, by our DFT code, 3.5 eV apart. Aligned by the mean electrostatic potential, HSE06's valence-band top lies 0.53 eV below r²SCAN's, and its conduction-band bottom 0.11 eV above r²SCAN's, whose gap is 2.84 eV with the supercell's settings. These values leave out spin–orbit coupling, which narrows the ground state's gap by 0.37 eV. Unless it is said below, a deep level stays put while those edges move, so its depth changes by that edge's shift.", "The remaining notes are on the crystal's structure and ground state.", "The gap in r²SCAN is typically 20 to 30% too narrow, by our tests.", "With spin–orbit coupling a gap in r²SCAN is usually too narrow, so it needn't be nearer the real one than the gap without."], "caution": "Some of these results are doubtful; see the notes after them.", "values": {"stable_charges": null, "transition_levels": null, "formation_energy_with_fermi_level_at_valence_band_top_eV": null, "formation_energy_with_fermi_level_in_mid_gap_eV": null}, "structure": {"cell": {"a": 4.16}, "sites": [["Pb", "1a", 0, 0, 0], ["Zr", "1b", 0.5, 0.5, 0.5], ["O", "3c", 0, 0.5, 0.5]], "relaxed_in": "r²SCAN", "starting_structure": "a calculated one from the Materials Project"}, "ground_state": {"method": "r²SCAN", "program": "our DFT code", "energy_above_hull_meV_per_atom": 92, "magnetic_order": "none"}, "notes_on_the_results": {"notes": ["By its imaginary polar vibration the perfect crystal would distort at 0 K, and these numbers are for the undistorted form.", "Charges from +2 to −4 were calculated, in a supercell of 60 atoms whose images lie 10.2 Å apart. There, at one mean-value k-point, away from Γ, VASP relaxed seven defect structures with PBEsol, and then, with r²SCAN, the best at each charge that the defect held. A relaxation stops, often at its first step in the second functional, once it is predicted to gain under 4 meV more in the first or 8 meV in the second, and that gain is counted. One that runs out of steps may have up to 50 meV left. The size correction (after Kumagai and Oba) uses a static permittivity taken as over 200. In our DFT code's perturbation theory with r²SCAN a polar vibration is imaginary, at 135i cm⁻¹, so the crystal has no static permittivity of its own, and that vibration is taken as real and very soft.", "The defect's levels aren't settled, since at a charge of −2 and −4 the whole cell rearranged. Started from the same rearrangement, the perfect supercell falls by 3.66 eV in PBEsol, so at the search's rough settings the crystal itself isn't stable.", "These further numbers aren't settled. States at a charge of −2 and −4 aren't counted, since the whole cell rearranged. If they are counted, then by r²SCAN's own states, at −2 and −4, (−2/−4) lies 1.07 eV above the valence-band top. A rearranged cell's energy may include the 3.66 eV that the perfect supercell gains too. The formation energy in mid-gap is then −0.37 eV, under the conditions of growth that favour the defect most.", "The remaining notes are on the crystal's structure and ground state.", "Another structure of this formula, a measured one (COD 2003071) in space group Pbam, lies 58 meV per atom below the crystal."]}, "run_times": {"this_property": ["Our DFT code, r²SCAN single point (5 atoms, 128 k-points): 5 s on 4 vCPUs (Intel Xeon 6975P-C).", "Our DFT code, HSE06 single point with band energies (5 atoms, 128 k-points, bands at 1 k-point): 38 s on 16 vCPUs (AMD EPYC).", "Our DFT code, r²SCAN single point with band energies (5 atoms, 256 k-points, bands at 4 k-points): 3 s on 4 vCPUs (Intel Xeon Platinum 8488C).", "Our DFT code, r²SCAN DFPT Γ-point phonons, permittivity and Born charges with their ground state (5 atoms, 256 k-points, further k-points of its own for the field's response): 20 s on 4 vCPUs (Intel Xeon).", "pydefect, finite-size charge corrections, 11 runs: 2 to 3 s each on 4 vCPUs, summing to 24 s.", "Its runs, timed or not, include those on the perfect crystal, and any on an element, but not those behind its hull of competing phases."]}}